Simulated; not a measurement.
{"title": "CCl₄ breaking its C–Cl bond, on bare rutile TiO₂(110)", "sort": "an etchant's dissociation", "process": "chemical etching, by neutral molecules or atoms in a vacuum, with no ions, light or solvent", "equation": "the surface + CCl₄(g) → CCl₂ (on 1 O) + 2 Cl (each on 1 Ti)", "notation": "A star marks an atom that is bound to the rest of the solid, a dot a dangling bond, and (g) one molecule or atom in the gas.", "surface": "bare rutile TiO₂(110).", "molecules": ["CCl₄, carbon tetrachloride"], "series": [{"series": "A molecule breaks one of its bonds on a bare surface (the surface: bare rutile TiO₂(110))", "what_changes": "the etchant", "here": "CCl₄"}, {"series": "A molecule breaks one of its bonds on a bare surface (the etchant: CCl₄)", "what_changes": "the surface and its site", "here": "bare rutile TiO₂(110)"}], "method": {"slab": "The slab was cut from the bulk crystal, with 3 trilayers, of which the lowest is held. Its back has split water, which stands in for the crystal below. For this record DFT relaxed all but the 54 held atoms of the slab's 126 (Ti₃₆H₁₂O₇₈), in a periodic cell of 10.97 by 10.97 Å at 72° (1.15 nm²) that is 27.5 Å high.", "dft": "Plane-wave PAW DFT, with a cutoff of 540 eV (around which the plane waves fade out), a 2×2 mesh of k-points shifted from Γ by 0.5 and 0.5 of a step, Gaussian smearing of 0.01 eV and a dipole correction. Each gas is one molecule in a box, at the same cutoff. Structures were converged on r²SCAN+rVV10's own forces, to 0.03 eV/Å unless a doubt says otherwise, by our optimiser, in which a learned potential only chooses the next point. Each energy is then a single point with a search for lower electronic states, magnetic ones included. The values in HSE06-D3(BJ), rev-vdW-DF2 and RPBE are such single points on r²SCAN+rVV10's structures, and not those methods' own minima or saddles. RPBE has no dispersion term, so can put a state that dispersion binds, as it does a large adsorbed molecule, far too high.", "search": "Paths were searched with the potential PET-MAD (PET-MAD-S 1.6, learned from r²SCAN without spin), with D3(BJ) added. From 1 choice of reacting atoms it relaxed 123 poses with the bonds half made, tried to climb from 9 of them to saddles, and drove the bonds from 10 other starts, and found 15 paths, repeats included. 2 of the lowest paths were then tried in DFT. The record gives one that runs downhill from the gas if there is one, and otherwise the lowest, preferring those without side reactions. Each saddle has a negative curvature in DFT, and was followed down on both sides. A lower path, or another reaction altogether, may exist. Any barrier between the gas and the path's start wasn't searched for in DFT. Beside those counts, a second search from 21 new starts, with another learned potential, offered DFT one further path. The lowest product was sought from poses of the whole gas, and then by 1150 relaxations in another learned potential, with the fragments set down at random sites or as in like cases' products. DFT relaxed 8 of the forms that those searches gave. The times that are listed leave out those searches' runs on the potentials.", "zero_point_terms": "They are harmonic, from the vibrations of 14 atoms at and around the reacting bonds, with all the others held.", "warnings": "The optimiser's points go through the program's interface for dynamics, which can warn of a trajectory's energy whenever the search jumps to an unrelated structure. A real change of electronic state at a given structure shows against its single point, and is then listed as a doubt."}, "known_errors": ["This sort of step hasn't been checked against measurements. Where 17 saddles from the same search were set against experiments, mostly for small molecules on silicon and metals, r²SCAN+rVV10's energy from the gas was off by 0.38 eV on average (70% of their mean size), and too low in 16.", "In a random 44 steps with a whole barrier, a harder search from another seed moved that by a mean 0.04 eV (3%), and lowered no highest saddle by over 0.05 eV, but in two it found only a barrier 0.3 or 0.5 eV (5 or 48%) higher. Of eight with a partial or stray path, it lowered one by 1.05 eV (75% of those barriers' mean). Of 11 with no barrier, it gave a saddle in one. ", "Energies are electronic ones, extrapolated to no smearing, with no zero-point, thermal or entropy terms and no spin–orbit coupling. They hold for this slab and coverage, and the slab's size wasn't varied for this case.", "The usual search tries only some starts, at nearby pairs of sites, so for a dissociation it can miss a much easier route, such as an attack from another side or by a farther atom."], "doubts": ["Some of these results are doubtful; see the notes after them."], "reacting_bonds": {"mechanism_searched": "One C–Cl bond parts. The halves were drawn towards open atoms of the surface, but are free to end anywhere, or to part further.", "site_and_mechanism": "with Cl drawn to Ti and C to O", "bonds_to_break": ["Cl128–C127"], "pairs_that_the_search_drew_together": ["Ti97–Cl128", "O121–C127"]}, "outcome": "One saddle was found on the path. The lowest product found with just one bond parted gives -0.82 eV in r²SCAN+rVV10, but has a poor site or pose, and from a better one its fragments parted further as DFT relaxed them.", "values": [{"quantity": "barrier", "definition": "The energy of the saddle less that of the adsorbed complex. The path itself starts 0.10 eV above the latter, and no barrier between those two was calculated.", "eV": {"r²SCAN+rVV10": 1.13, "HSE06-D3(BJ)": 1.32, "rev-vdW-DF2": 1.08, "RPBE": 1.04}, "agreement": "The slab's 3 methods with dispersion span 0.24 eV, or 21% of r²SCAN+rVV10's value.", "zero_point_term_to_add_eV": {"r²SCAN+rVV10": -0.01}}, {"quantity": "saddle's energy from the gas", "definition": "The energy of the saddle less that of the reactants apart. It's negative where the saddle lies below the gas's level.", "eV": {"r²SCAN+rVV10": 0.41, "HSE06-D3(BJ)": 0.5, "rev-vdW-DF2": 0.5, "RPBE": 1.49}, "agreement": "The slab's 3 methods with dispersion agree on the sign, and span 0.09 eV, or 22% of r²SCAN+rVV10's value. RPBE, without dispersion, has the same sign as r²SCAN+rVV10.", "zero_point_term_to_add_eV": {"r²SCAN+rVV10": 0.01}}, {"quantity": "reverse barrier", "definition": "The energy of the saddle less that of the path's end.", "eV": {"r²SCAN+rVV10": 3.14, "HSE06-D3(BJ)": 3.31, "rev-vdW-DF2": 2.91, "RPBE": 2.74}, "agreement": "The slab's 3 methods with dispersion span 0.40 eV, or 13% of r²SCAN+rVV10's value.", "zero_point_term_to_add_eV": {"r²SCAN+rVV10": -0.05}}, {"quantity": "largest rise", "definition": "Each method's own largest rise from one state to a later one, between the reactants and the products, among the states that it calculated. In r²SCAN+rVV10 it's from the adsorbed complex to the saddle.", "eV": {"r²SCAN+rVV10": 1.13, "HSE06-D3(BJ)": 1.32, "rev-vdW-DF2": 1.08, "RPBE": 1.49}, "agreement": "The slab's 3 methods with dispersion span 0.24 eV, or 21% of r²SCAN+rVV10's value.", "zero_point_term_to_add_eV": {"r²SCAN+rVV10": -0.01}}, {"quantity": "adsorption energy", "definition": "The energy of the adsorbed complex less that of the reactants apart. It's negative where the gas binds, before it reacts. Only places near the reacting sites were searched.", "eV": {"r²SCAN+rVV10": -0.73, "HSE06-D3(BJ)": -0.82, "rev-vdW-DF2": -0.58, "RPBE": 0.45}, "agreement": "The slab's 3 methods with dispersion agree on the sign, and span 0.24 eV, or 33% of r²SCAN+rVV10's value. RPBE, without dispersion, has the opposite sign to r²SCAN+rVV10.", "zero_point_term_to_add_eV": {"r²SCAN+rVV10": 0.02}}, {"quantity": "reaction energy", "definition": "The energy of the path's end less that of the reactants apart. It's negative where the step releases energy. The product is the minimum in which this path ends, and may not be the lowest.", "eV": {"r²SCAN+rVV10": -2.73, "HSE06-D3(BJ)": -2.81, "rev-vdW-DF2": -2.4, "RPBE": -1.25}, "agreement": "The slab's 3 methods with dispersion agree on the sign, and span 0.41 eV, or 15% of r²SCAN+rVV10's value. RPBE, without dispersion, has the same sign as r²SCAN+rVV10.", "zero_point_term_to_add_eV": {"r²SCAN+rVV10": 0.05}}], "rate_constants": {"about": "log₁₀ of rates in s⁻¹ over one saddle at one site, by harmonic transition-state theory. Each takes its method's energies, and r²SCAN+rVV10's quantum vibrations of the atoms that the zero-point terms cover, with those under 50 cm⁻¹ raised to that. The spread is that of the methods with dispersion. It isn't the whole error, since tunnelling, other paths, anharmonic motion and the other atoms' entropy are left out. None is given where a barrier is too low for the theory, or from a molecule that the method binds by under 3kT. They haven't been checked against measurements, and aren't rates of growth or etching.", "tables": [{"of": "From the gas over the saddle. It's for a free site and an ideal gas at 1 Torr, and holds while adsorbed molecules mostly desorb again. None is given where they would mostly fill the site.", "rates": [{"celsius": 25, "log10_per_second": {"r²SCAN+rVV10": null, "HSE06-D3(BJ)": null, "rev-vdW-DF2": -7.8, "RPBE": -24.4}}, {"celsius": 250, "log10_per_second": {"r²SCAN+rVV10": -2.6, "HSE06-D3(BJ)": -3.5, "rev-vdW-DF2": -3.6, "RPBE": -13.1}, "spread_in_decades": 1.0}, {"celsius": 600, "log10_per_second": {"r²SCAN+rVV10": -0.6, "HSE06-D3(BJ)": -1.1, "rev-vdW-DF2": -1.2, "RPBE": -6.8}, "spread_in_decades": 0.6}]}, {"of": "From the adsorbed complex over the saddle. The molecule can desorb instead, so this doesn't rank gases by how readily they react.", "rates": [{"celsius": 25, "log10_per_second": {"r²SCAN+rVV10": -6.3, "HSE06-D3(BJ)": -9.5, "rev-vdW-DF2": -5.5, "RPBE": null}, "spread_in_decades": 4.0}, {"celsius": 250, "log10_per_second": {"r²SCAN+rVV10": 2.0, "HSE06-D3(BJ)": 0.2, "rev-vdW-DF2": 2.4, "RPBE": null}, "spread_in_decades": 2.2}, {"celsius": 600, "log10_per_second": {"r²SCAN+rVV10": 6.4, "HSE06-D3(BJ)": 5.3, "rev-vdW-DF2": 6.7, "RPBE": null}, "spread_in_decades": 1.4}]}, {"of": "Backwards from the path's end over the saddle.", "rates": [{"celsius": 25, "log10_per_second": {"r²SCAN+rVV10": -39.6, "HSE06-D3(BJ)": -42.6, "rev-vdW-DF2": -35.7, "RPBE": -33.0}, "spread_in_decades": 6.9}, {"celsius": 250, "log10_per_second": {"r²SCAN+rVV10": -17.1, "HSE06-D3(BJ)": -18.8, "rev-vdW-DF2": -14.8, "RPBE": -13.3}, "spread_in_decades": 4.0}, {"celsius": 600, "log10_per_second": {"r²SCAN+rVV10": -5.0, "HSE06-D3(BJ)": -6.1, "rev-vdW-DF2": -3.7, "RPBE": -2.8}, "spread_in_decades": 2.4}]}]}, "notes": ["A separate search over sites and conformers found no product of this equation alone that lies more than 0.05 eV below this path's.", "The first search's path had its top at +0.41 eV from the reactants apart in r²SCAN+rVV10, and a saddle at which none of the step's bonds was clearly changing. So the search was repeated from another seed. That gave a path whose saddles and end reach +0.41 eV, and whose end, which may be no minimum or may have reacted further, lies at -2.73 eV. It was less sound or not clearly better, so this record gives the first. The first's end lies at -2.73 eV."], "states": {"about": "All of these are r²SCAN+rVV10's, unless a key names another method. An atom's number is its place in the cell, and a bonded neighbour is any atom within about 1.3 times the sum of the covalent radii, which at a saddle can be a mere contact. Energies count from the surface before the step, with any arriving gas far away. An imaginary wavenumber is from DFT's curvature along a direction that the optimiser's model gave, so its size is a lower limit. Stiff vibrations are the harmonic ones above 1300 cm⁻¹, of the atoms around the reacting bonds alone. A slab's gap and edges are those of the whole thin slab at its k-points, surface states and underside included, so they aren't the material's own. Those points omit Γ, so they can overstate even the slab's gap, and serve only to compare states. Where a molecule has no bound empty level, its LUMO is a state of its box. The dipole is the whole cell's, and is positive where its positive end is on top.", "in_order": [{"state": "the surface before the step", "is": "a minimum", "bonded_neighbours_Å": {"Ti97": "O85 1.80, O109 1.94, O118 1.94, O114 1.94, O117 1.94", "O121": "Ti108 1.82, Ti103 1.82"}, "bader_charges_e": {"Ti97": 2.33, "O121": -1.04}, "gap_eV": {"r²SCAN+rVV10": 2.38, "HSE06-D3(BJ)": 3.51}, "band_edges_from_the_vacuum_eV": {"r²SCAN+rVV10": {"highest_filled": -7.6, "lowest_empty": -5.22}, "HSE06-D3(BJ)": {"highest_filled": -8.33, "lowest_empty": -4.82}}, "dipole_e_Å": -0.52}, {"state": "the arriving gas", "is": "a molecule of CCl₄", "lengths_Å": {"Cl128–C127": 1.77}, "bonded_neighbours_Å": {"C127": "Cl129 1.77, Cl130 1.77, Cl131 1.77, Cl128 1.77", "Cl128": "C127 1.77"}, "bader_charges_e": {"C127": 0.54, "Cl128": -0.13}, "homo_lumo_gap_eV": {"r²SCAN+rVV10": 5.31, "HSE06-D3(BJ)": 6.55}}, {"state": "the adsorbed complex", "is": "a minimum off the path, the lowest that was found with the gas whole, which may lie at another site", "energy_eV": -0.73, "lengths_Å": {"Cl128–C127": 1.8, "Cl130–Ti98": 2.9, "Cl128–Ti97": 2.91}, "bonded_neighbours_Å": {"Ti97": "O85 1.81, O118 1.93, O109 1.93, O117 1.95, O114 1.95, Cl128 2.91", "Ti98": "O86 1.81, O109 1.93, O118 1.94, O110 1.95, O119 1.95, Cl130 2.90", "C127": "Cl129 1.74, Cl131 1.76, Cl128 1.80, Cl130 1.80", "Cl128": "C127 1.80, Ti97 2.91", "Cl130": "C127 1.80, Ti98 2.90"}, "bader_charges_e": {"Ti97": 2.33, "Ti98": 2.33, "C127": 0.53, "Cl128": -0.15, "Cl130": -0.15, "sum over the atoms from the gas": 0.05}, "gap_eV": {"r²SCAN+rVV10": 2.37, "HSE06-D3(BJ)": 3.51}, "dipole_e_Å": -0.14, "other_bonds_since_the_reactants": "Ti98–Cl130 formed"}, {"state": "the path's start", "is": "a minimum", "energy_eV": -0.63, "lengths_Å": {"Cl128–C127": 1.81, "Ti97–Cl128": 3.02, "O121–C127": 3.71}}, {"state": "the saddle", "is": "a saddle", "energy_eV": 0.41, "lengths_Å": {"Cl128–C127": 3.65, "Ti97–Cl128": 2.32, "O121–C127": 2.89}, "imaginary_wavenumber_per_cm": 40, "bonded_neighbours_Å": {"Ti97": "O118 1.94, O117 1.94, O109 1.95, O114 1.96, O85 2.12, Cl128 2.32", "O121": "Ti103 1.84, Ti108 1.84", "C127": "Cl130 1.64, Cl129 1.64, Cl131 1.66", "Cl128": "Ti97 2.32"}, "bader_charges_e": {"Ti97": 2.34, "O121": -1.1, "C127": 0.51, "Cl128": -0.63, "sum over the atoms from the gas": 0.19}, "gap_eV": {"r²SCAN+rVV10": 0.37, "HSE06-D3(BJ)": 1.25}, "dipole_e_Å": 0.83}, {"state": "the path's end", "is": "a minimum", "energy_eV": -2.73, "lengths_Å": {"Cl128–C127": 3.24, "Ti97–Cl128": 2.26, "O121–C127": 1.22}, "stiff_vibrations_per_cm": [1634], "bonded_neighbours_Å": {"Ti97": "O118 1.94, O117 1.94, O109 1.96, O114 1.96, O85 2.21, Cl128 2.26", "O121": "C127 1.22, Ti103 2.38, Ti108 2.38", "C127": "O121 1.22, Cl131 1.69, Cl130 1.69", "Cl128": "Ti97 2.26"}, "bader_charges_e": {"Ti97": 2.32, "O121": -1.25, "C127": 1.33, "Cl128": -0.57, "sum over the atoms from the gas": 0.13}, "gap_eV": {"r²SCAN+rVV10": 2.38, "HSE06-D3(BJ)": 3.54}, "dipole_e_Å": -0.35, "other_bonds_since_the_reactants": "Ti100–Cl129 formed, and O85–Ti97, O88–Ti100, Ti103–O121, Ti108–O121 and C127–Cl129 parted"}]}, "structures": {"about": "Positions in Å of the reacting groups and the atoms that hold them, with the vacuum along +z. The minima and saddles are r²SCAN+rVV10's. The slab is periodic in its plane, so two bonded atoms may be printed a cell apart.", "the path's start": "O85 3.32 10.46 12.86; Ti97 3.34 10.44 14.68; Ti100 -0.50 15.67 14.64; Ti103 2.61 13.93 15.01; Ti108 0.22 12.19 15.01; O109 3.81 12.30 14.97; O114 1.42 10.55 14.97; O117 2.86 8.57 14.91; O118 5.26 10.33 14.91; O121 1.41 13.07 16.06; C127 2.91 11.02 18.76; Cl128 3.74 9.89 17.62; Cl129 1.17 10.93 18.49; Cl130 3.51 12.65 18.49; Cl131 3.29 10.49 20.41", "the saddle": "O85 3.33 10.45 12.87; Ti97 3.33 10.45 14.99; Ti100 -0.50 15.68 14.63; Ti103 2.61 13.94 14.93; Ti108 0.22 12.19 14.93; O109 3.81 12.34 14.88; O114 1.38 10.56 14.89; O117 2.84 8.57 14.90; O118 5.27 10.34 14.90; O121 1.44 13.03 16.02; C127 1.37 13.10 18.91; Cl128 3.33 10.47 17.31; Cl129 -0.16 12.80 18.40; Cl130 2.21 14.41 18.41; Cl131 2.12 12.00 19.90", "the path's end": "O85 3.33 10.46 12.85; Ti97 3.33 10.45 15.06; Ti100 -0.49 15.67 15.06; Ti103 2.78 14.06 14.73; Ti108 0.05 12.07 14.73; O109 3.78 12.35 14.90; O114 1.38 10.60 14.90; O117 2.84 8.58 14.90; O118 5.26 10.35 14.90; O121 1.42 13.06 16.41; C127 1.42 13.06 17.62; Cl128 3.32 10.46 17.32; Cl129 -0.49 15.66 17.32; Cl130 2.56 13.90 18.55; Cl131 0.27 12.22 18.55"}, "notes_on_the_results": {"doubts": ["Binding on this face swings with the number of layers. On the bare slab, split water is bound about 0.1 eV (8%) more strongly than the mean for six and seven layers, and NH₃ within 2% of it. The slab's highest filled level lies in its lower half, about 0.3 eV inside the upper half's gap.", "By the path's end, C127–Cl129 parted too. The search didn't ask for that, and the energies include it.", "At the saddle none of the step's own bonds is clearly forming or breaking: each is either well beyond a bond's length or little changed by the unstable mode, in which Cl131 moves most. So it's either a very loose saddle or that of another motion on the way, such as a group's turning. Values that rest on it are this path's, and a better path may lie lower."]}, "run_times": ["search for the step's paths with the learned potential PET-MAD and D3(BJ), 2 runs (131 atoms): 3,842 to 5,482 s each on 16 vCPUs (Intel Xeon).", "starts for a second search with the learned potential PET-MAD and D3(BJ), 2 runs (131 atoms): 243 to 271 s each on 8 vCPUs (AMD EPYC).", "searches for saddles and their ends with a learned potential, and not DFT, 2 runs (131 atoms): 59 to 84 s each on one shared H100.", "single points on a second search's paths with the learned potential PET-MAD and D3(BJ), 2 runs (131 atoms): 65 to 72 s each on 4 vCPUs (AMD EPYC, Intel Xeon).", "r²SCAN+rVV10 relaxation, with the learned potential PET-MAD choosing the steps, 14 runs (126 to 131 atoms): 89 to 664 s each on 16 vCPUs (AMD EPYC, AMD EPYC 9755, Intel Xeon, Intel Xeon 6975P-C, Intel Xeon Platinum 8375C).", "r²SCAN+rVV10 single point, with a search for lower electronic states, 20 runs (126 to 131 atoms): 187 to 778 s each on 16 vCPUs (AMD EPYC, AMD EPYC 9755, Intel Xeon, Intel Xeon 6975P-C).", "r²SCAN+rVV10 relaxation of a molecule in the DFT code, with the learned potential PET-MAD choosing the steps (5 atoms): 26 s on 8 vCPUs (AMD EPYC).", "r²SCAN+rVV10 single point of a molecule in the DFT code, with a search for lower electronic states (5 atoms): 29 s on 8 vCPUs (AMD EPYC).", "r²SCAN+rVV10 search for saddles and their ends in the DFT code, with the learned potential PET-MAD choosing the steps, 2 runs (131 atoms): 2,496 to 2,898 s each on 16 vCPUs (AMD EPYC, Intel Xeon).", "rev-vdW-DF2 single point of a molecule in the DFT code, with a search for lower electronic states (5 atoms): 22 s on 8 vCPUs (AMD EPYC).", "RPBE single point of a molecule in the DFT code, with a search for lower electronic states (5 atoms): 11 s on 8 vCPUs (AMD EPYC).", "HSE06-D3(BJ) single point of a molecule in the DFT code, with a search for lower electronic states (5 atoms): 22 s on 8 vCPUs (AMD EPYC).", "rev-vdW-DF2 single point, with a search for lower electronic states (126 atoms): 99 s on 16 vCPUs (AMD EPYC).", "RPBE single point, with a search for lower electronic states (126 atoms): 140 s on 16 vCPUs (Intel Xeon).", "HSE06-D3(BJ) single point, with a search for lower electronic states (126 atoms): 1,285 s on 16 vCPUs (AMD EPYC).", "rev-vdW-DF2 single points on 3 structures in the DFT code, with a search for lower electronic states, 2 runs (131 atoms): 978 to 1,486 s each on 16 vCPUs (Intel Xeon).", "RPBE single points on 3 structures in the DFT code, with a search for lower electronic states, 2 runs (131 atoms): 603 to 1,157 s each on 16 vCPUs (Intel Xeon).", "HSE06-D3(BJ) single points on 3 structures in the DFT code, with a search for lower electronic states (131 atoms): 4,607 s on 16 vCPUs (AMD EPYC).", "r²SCAN+rVV10 force constants by finite differences in the DFT code, 7 runs (126 to 131 atoms): 981 to 3,131 s each on 16 vCPUs (AMD EPYC, Intel Xeon, Intel Xeon 6975P-C).", "r²SCAN+rVV10 force constants by finite differences in the DFT code (5 atoms): 99 s on 8 vCPUs (AMD EPYC).", "HSE06-D3(BJ) single points on 3 structures in the DFT code, with a search for lower electronic states (131 atoms): 142 s on one H100."]}